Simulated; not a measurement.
{"formula": "Sc2Ni3", "space_group": "Immm", "property": "plasma frequency and Fermi velocity", "method": {"name": "r²SCAN", "program": "The DFT code and BoltzTraP2 26.3.1", "known_error": "In our tests on 28 metals, its plasma frequencies missed the measured ones by 13% in the median and were mostly too high, most of all in the magnets Fe and FeSn, at 1.7 and 2.6 times the measured."}, "notes": ["BoltzTraP2 interpolated the bands from 3263 irreducible k-points. The sums over the Fermi surface are at 300 K, without spin–orbit coupling. The plasma frequency is Drude's, unscreened. All electrons are taken to have one mean free path λ, which isn't calculated. Correlations that make electrons heavier are left out."], "caution": "The crystal's structure or ground state is in some doubt; see the notes after the results.", "structure": {"cell": {"a": 4.009, "b": 4.948, "c": 7.507}, "sites": [["Sc", "4i", 0, 0, 0.2983], ["Ni", "2b", 0, 0.5, 0.5], ["Ni", "4g", 0, 0.2632, 0]], "relaxed_in": "r²SCAN", "starting_structure": "a calculated one from the Alexandria database"}, "values": {"plasma_frequency_eV": 3.71, "rms_fermi_velocity_1e5_m_per_s": 2.64, "resistivity_times_mean_free_path_1e-16_ohm_m2": 10.5, "lowest_plasma_frequency_eV": 2.95, "highest_plasma_frequency_eV": 4.24, "resistivity_times_mean_free_path_along_best_axis_1e-16_ohm_m2": 7.81, "resistivity_times_mean_free_path_along_worst_axis_1e-16_ohm_m2": 15.4}, "ground_state": {"method": "r²SCAN", "program": "dft", "energy_above_hull_meV_per_atom": 56, "magnetic_order": "none"}, "notes_on_the_results": {"notes": ["The plasma frequency is 4.24 eV along a, 3.81 along c and 2.95 along b, with a root mean square of 3.71. On their own k-mesh, these sums have 1.12 states per eV and atom at the Fermi level.", "The resistivity times λ is 7.81 × 10⁻¹⁶ Ω m² along a, 10.9 along c and 15.4 along b, with a harmonic mean of 10.5.", "The remaining notes are on the crystal's structure and ground state.", "Another structure of this formula, one from Alexandria in space group Cmce, lies 5 meV per atom below the crystal."]}, "run_times": {"this_property": ["r²SCAN single point with band energies, 5 runs (5 atoms, 576 k-points): from 18 s (bands at 188 k-points) to 23 s (bands at 320 k-points) on 4 vCPUs (Intel Xeon), summing to 1.7 min.", "r²SCAN single point with band energies, 3 runs (5 atoms, 576 k-points): from 10 s (bands at 1,631 k-points) to 15 s (bands at 1,632 k-points) on 16 vCPUs, summing to 38 s.", "BoltzTraP2, band interpolation and Boltzmann transport, 3 runs (5 atoms, 5 bands): from 5 s (188 irreducible k-points) to 10 s (1,156 irreducible k-points) on 4 vCPUs (AMD EPYC), summing to 20 s.", "BoltzTraP2, band interpolation and Boltzmann transport (5 atoms, 5 bands, 3,263 irreducible k-points): 63 s on 32 vCPUs (AMD EPYC).", "Together these used 52 vCPU-minutes."]}}